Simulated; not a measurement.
{"formula": "TlVO3", "space_group": "Pbcm", "property": "large polarons", "method": {"name": "r²SCAN, by Fröhlich's model and Feynman's solution of it, from the band masses, the Born charges and the vibrations at Γ", "program": "dft", "known_error": "In our tests on six simple semiconductors and halides, the electrons' coupling lay within 20% of the value that follows from measurements in five (listed by Devreese, arXiv:cond-mat/0004497) and was half of it in CuCl (whose measured phonon we took from memory), and holes, edges of d or f bands and compounds of Pb, Bi or Po weren't tested."}, "notes": ["Spin–orbit coupling is left out. Where an edge is made of the levels of Tl, other than s levels, it can change that carrier's mass severalfold, and the other values change with the mass.", "Masses are in electron masses, at the polar phonons' energy from each band edge, and α is the Fröhlich coupling. The model leaves out short-range forces, which can trap a carrier whatever its α.", "Here k is in the reciprocal vectors of the cell that is given.", "The remaining notes are on the crystal's structure and ground state.", "In our tests on thirteen oxides of pentavalent V, the gap in r²SCAN was from 13% narrower than the measured one to 30% wider, and more often wider."], "caution": "Some of these results are doubtful; see the notes after them.", "values": {"electron_frohlich_coupling": null, "electron_polaron_binding_meV": null, "electron_polaron_mass_m_e": null, "hole_frohlich_coupling": null, "hole_polaron_binding_meV": null, "hole_polaron_mass_m_e": null, "mean_longitudinal_polar_phonon_meV": null}, "structure": {"cell": {"a": 5.226, "b": 11.092, "c": 5.749}, "sites": [["Tl", "4d", 0.0662, 0.0968, 0.25], ["V", "4d", 0.4658, 0.8342, 0.25], ["O", "4c", 0.4255, 0.25, 0], ["O", "4d", 0.1507, 0.8445, 0.25], ["O", "4d", 0.4116, 0.4697, 0.25]], "relaxed_in": "r²SCAN", "starting_structure": "a calculated one from the Materials Project"}, "ground_state": {"method": "r²SCAN", "program": "dft", "energy_above_hull_meV_per_atom": 2, "magnetic_order": "none"}, "notes_on_the_results": {"notes": ["A polar vibration is so soft that the coupling depends on small errors in the forces. The lowest polar one lies at 27 cm⁻¹, and its kinetic energy is 40% O, 31% Tl and 29% V. Adding (2.5 meV)² to the square of each vibration's energy changes the coupling by more than our limit of 8%.", "ε∞ is 4.29 and ε₀ is too large to be sure of, and 1/ε∞ − 1/ε₀, as a mean over directions, is 0.187. The longitudinal polar modes that screen most lie between 7 and 119 meV. One mean stands for them only roughly. Of all this, only ε∞ counts as a value.", "Electrons, at the zone-boundary point k = (0.5, 0, 0): the conductivity mass is 5.4, and α uses ⟨√m⟩² = 6.6. Summed over the polar modes, α is 13.24, and with a mean phonon of 24 meV the length √(ħ/2mω) is 4.9 Å. The polaron is bound by 512 meV, and its mass is 6500. With the band's anisotropy, the coupling is taken to add to the polaron's mass as α = 16.44 would in a round band. By direction and band, the masses run from about 2.6 to 18 or more, so one mass stands for them only roughly. The polaron's binding and mass are unsure, since so strongly coupled a carrier may well trap itself and hop, which a large polaron's model doesn't describe. None of these numbers for the electrons counts as a value, since they rest on that soft vibration, and since in r²SCAN another valley at Γ, or a flat stretch of the band, lies within 0.05 eV of their edge, and the model leaves that out.", "Holes, at a point near k = (0, 0.17, 0): the conductivity mass is 2.1, and α uses ⟨√m⟩² = 2.7. Summed over the polar modes, α is 8.70, and with a mean phonon of 24 meV the length √(ħ/2mω) is 7.7 Å. The polaron is bound by 260 meV, and its mass is 290. With the band's anisotropy, the coupling is taken to add to the polaron's mass as α = 10.46 would in a round band. By direction and band, the masses run from about 1.2 to 22 or more, so one mass stands for them only roughly. The polaron's binding and mass are unsure, since so strongly coupled a carrier may well trap itself and hop, which a large polaron's model doesn't describe. Another valley at a point near k = (0.5, 0.39, 0), 0.12 eV further from the gap, is left out. None of these numbers for the holes counts as a value, since they rest on that soft vibration."]}, "run_times": {"this_property": ["r²SCAN DFPT Γ-point phonons, permittivity and Born charges with their ground state (20 atoms, 24 k-points, further k-points of its own for the field's response): 52 s on 16 vCPUs (AMD EPYC).", "r²SCAN DFPT Γ-point phonons with their ground state (20 atoms, 120 k-points): 98 s on 16 vCPUs (AMD EPYC).", "r²SCAN single point with band energies, 2 runs (20 atoms, 24 k-points): 12 s (bands at 56 k-points) and 15 s (bands at 99 k-points) on 16 vCPUs (AMD EPYC).", "r²SCAN single point with band energies, 7 runs (20 atoms, 24 k-points): from 6 s (bands at 4 k-points) to 16 s (bands at 10 k-points) on 4 vCPUs (AMD EPYC), summing to 85 s.", "Together these used 53 vCPU-minutes."]}}